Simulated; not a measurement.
{"formula": "Li3AlN2", "space_group": "Ia-3", "property": "point defect", "of": {"defect": "Li on Al's site"}, "method": {"name": "DD-RSH-CAM supercell at one k-point, with the atoms held where r²SCAN left them after a search in PBEsol, and corrected for its size", "program": "VASP 6.6.1, with our DFT code for the band gap and the permittivities, and pydefect 0.10.1 for the correction"}, "notes": ["Each charge's spin was chosen at a k-point that splits degenerate levels, and in PBEsol unless another came close there, so a higher one may be the true one. This Li has no valence electron left to give once the defect's charge is −2, so at +4 the further holes are on the host's atoms. Only the nearest neighbours are listed, so longer bonds may be left out.", "The remaining notes are on the crystal's structure and ground state.", "The gap in r²SCAN is typically 20 to 30% too narrow, by our tests."], "caution": "Some of these results are doubtful; see the notes after them.", "structure": {"cell": {"a": 9.425}, "sites": [["Li", "48e", 0.1112, 0.1515, 0.3757], ["Al", "16c", 0.1154, 0.1154, 0.1154], ["N", "8a", 0, 0, 0], ["N", "24d", 0.217, 0, 0.25]], "relaxed_in": "r²SCAN", "starting_structure": "a measured one from the Crystallography Open Database"}, "values": {"host_band_gap_eV": 5.16, "stable_charges": null, "transition_levels": [{"charges": "+4/+3", "above_valence_band_eV": 0.32, "below_conduction_band_eV": 4.84}, {"charges": "+3/0", "above_valence_band_eV": null, "below_conduction_band_eV": null}, {"charges": "0/-1", "above_valence_band_eV": 1.55, "below_conduction_band_eV": 3.61}, {"charges": "-1/-2", "above_valence_band_eV": 2.2, "below_conduction_band_eV": 2.96}]}, "ground_state": {"method": "r²SCAN", "program": "our DFT code", "energy_above_hull_meV_per_atom": 0, "magnetic_order": "none"}, "notes_on_the_results": {"notes": ["Charges from +4 to −2 were calculated, in a supercell of 96 atoms whose images lie 9.4 Å apart. There, at one mean-value k-point, away from Γ, VASP relaxed 26 defect structures with PBEsol, and then, with r²SCAN, the best at each charge that the defect held. A relaxation stops, often at its first step in the second functional, once it is predicted to gain under 4 meV more in the first or 8 meV in the second, and that gain is counted. One that runs out of steps may have up to 50 meV left. The size correction (after Kumagai and Oba) uses a static permittivity of 9.0.", "VASP then ran DD-RSH-CAM on eight of the defect's structures and on the perfect cell, with the atoms held. Those are the states that were stable in r²SCAN or might become so, and the hybrid hasn't tested any other charge. The valence-band top is the perfect cell's highest level, moved by r²SCAN's step from its k-point to the true top, and the gap of 5.2 eV is DD-RSH-CAM's by our DFT code. DD-RSH-CAM's share of exact exchange falls from 100% at short range to 24% at long range, which is the inverse of the crystal's electronic permittivity, and is half way between at 0.4 Å.", "The study in r²SCAN has these doubts. The energy at a charge of +3 turns on whether one of its orbitals shifts with a band edge from r²SCAN to HSE06, so neither that nor its levels are settled. The closed shell at a charge of +2 came out unstable beside a stable open one, from whose structure it wasn't started. So a lower form or spin of it may have been missed, and its energy and levels aren't settled. Whether a charge more positive than +2 is stable isn't known, since that turns on an energy that this method can't give. The hybrid ran only on its structures, so a level beside a charge of +2 isn't settled here either.", "As the Fermi level rises through the gap, the defect's charge seems to go from +4 to +3, then 0, then −1, then −2. (+4/+3) lies 0.32 eV above the valence-band top and 4.84 eV below the conduction-band bottom. (+3/0) isn't settled, and came out 1.00 eV above the valence-band top and 4.16 eV below the conduction-band bottom. It takes more than one electron at once (negative U), and there the charge +2 lies 0.39 eV higher and +1 lies 0.37 eV higher. (0/−1) lies 1.55 eV above the valence-band top and 3.61 eV below the conduction-band bottom. (−1/−2) lies 2.20 eV above the valence-band top and 2.96 eV below the conduction-band bottom.", "Counting from the valence-band top, the study from r²SCAN's energies, in HSE06's gap of 4.1 eV, has (+3/0) at 0.25 eV; (0/−1) unsettled at 1.22 eV; (−1/−2) at 1.88 eV. That puts (+3/0) 3.90 eV and (−1/−2) 2.27 eV below HSE06's conduction-band bottom. That study's energy at a charge of −1 isn't plain r²SCAN's, whose self-interaction tends to spread a carrier. The trapped hole's energy is taken from its orbital, as calculated in the same structure without that carrier. Not all of that study's levels are settled.", "At a charge of −2, it has 4 N at 1.97 to 2.10 Å and 6 Li at 2.31 to 2.35 Å, where Al had 4 N at 1.88 to 1.93 Å and 6 Li at 2.48 to 2.52 Å. At a charge of −1, with one unpaired electron and 64% of the atoms' spin on one N, it has 4 N at 1.94 to 2.23 Å and 3 Li at 2.27 to 2.32 Å, where Al had 4 N at 1.88 to 1.93 Å and 1 Li at 2.52 Å. At a charge of 0, with two unpaired electrons and 71% of the atoms' spin on three N, it has 4 N at 1.90 to 2.11 Å, where Al had 4 N at 1.88 to 1.93 Å. At a charge of +3, with one unpaired electron and 84% of the atoms' spin on three N, it has 3 N at 1.84 to 1.96 Å and 1 Li at 2.08 Å, where Al had 4 N at 1.88 to 1.93 Å (of which 1 N is now 2.46 Å away), and lies 0.5 Å off the site, and one N atom has moved 2.1 Å off its site, and two N have formed a bond of 1.25 Å. At a charge of +4, it has 3 N at 1.78 to 2.06 Å, where Al had 4 N at 1.88 to 1.93 Å (of which 1 N is now 2.28 Å away), and lies 0.7 Å off the site, and one N atom has moved 2.1 Å off its site, and two N have formed a bond of 1.36 Å.", "At a charge of +4, DD-RSH-CAM leaves a force of 2.5 eV/Å, net of any in the perfect cell, on an atom, so that state might gain up to some tenths of an eV by relaxing. With self-interaction taken out, the study in r²SCAN traps a hole 1.88 eV from the valence-band top, at a charge of −1. Methods can differ by half an eV or more on such a carrier, even on one structure."], "on_the_method": {"known_error": "This sort of defect wasn't checked systematically, but donors' levels deeper than 0.1 eV were 0.4 eV from measured ones on average, and anion vacancies' 0.2 eV."}}, "run_times": {"this_property": ["Our DFT code, r²SCAN DFPT permittivity and Born charges with their ground state (48 atoms, 3×3×3 k-mesh, further k-points of its own for the field's response): 13 s on 16 vCPUs (AMD EPYC).", "Our DFT code, RPA@r²SCAN dielectric matrix at one q-point with its ground state (48 atoms, 1 k-point, 1,747 empty bands, 150 eV screening cutoff): 43 s on 16 vCPUs (Intel Xeon).", "Our DFT code, DD-RSH-CAM single point (48 atoms, 3×3×3 k-mesh): 57 s on 16 vCPUs (Intel Xeon).", "Our DFT code, DD-RSH-CAM's screened stand-in single point with band energies (48 atoms, 3×3×3 k-mesh, bands at 2 k-points): 84 s on 16 vCPUs (Intel Xeon).", "Our DFT code, r²SCAN single point (48 atoms, 3×3×3 k-mesh): 11 s on 4 vCPUs (Intel Xeon Platinum 8488C).", "Our DFT code, HSE06 single point with band energies (48 atoms, 3×3×3 k-mesh, bands at 2 k-points): 88 s on 16 vCPUs (Intel Xeon).", "Our DFT code, r²SCAN single point with band energies (48 atoms, 4×4×4 k-mesh, bands at 4 k-points): 7 s on 16 vCPUs (Intel Xeon).", "Our DFT code, r²SCAN DFPT Γ-point phonons, permittivity and Born charges with their ground state (48 atoms, 3×3×3 k-mesh, further k-points of its own for the field's response): 2.5 min on 4 vCPUs (Intel Xeon 6975P-C).", "pydefect, finite-size charge corrections, 39 runs: 1 to 6 s each on 4 vCPUs, summing to 87 s.", "Its runs, timed or not, include those on the perfect crystal, and the semilocal search for the defect's structures."]}}